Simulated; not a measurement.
{"formula": "ZrCuSiP", "space_group": "P4/nmm", "property": "Seebeck coefficient against doping and temperature", "of": {"carriers": "electrons"}, "method": {"name": "Boltzmann equation at a constant relaxation time, on r²SCAN's bands with spin–orbit coupling", "program": "The DFT code and BoltzTraP2 26.3.1", "known_error": "In our tests on six undoped semimetals at 300 K, it had the wrong sign in four, and missed the measured coefficients by 9 to 177 μV/K. In later tests with the DFT code on ScAs and WSi₂, whose bands overlap by over 1 eV, it had the right signs, and missed their small coefficients by up to 7 μV/K. Our only test on a doped crystal whose bands overlap by over 0.1 eV in r²SCAN was Cu₃SbSe₄, which is really a semiconductor, and there it missed measured coefficients by up to 340 μV/K. Our checks add no k-points between the lines that a note describes, so a value can occasionally be off by several times what they show, above all where many bands cross near an edge, as in a supercell."}, "notes": ["Each mass is that of one parabolic band with as many electrons and the same conductivity or Seebeck coefficient. Those are of the electrons alone, and count the undoped crystal's own among them.", "The values without an axis are for grains of all orientations side by side.", "While one sign of carrier conducts, the coefficient depends on how the relaxation time changes with energy, and not on its length. The second set of values has scattering in proportion to the density of states, which in doped crystals missed measurements by more, nearly always falling short, and sometimes had the wrong sign. Among undoped semimetals it had the measured sign in CoSi, NbP, NbAs, TaAs and ScAs, but on r²SCAN's bands not in Fe₂VAl.", "Doping only moves the Fermi level in the static crystal's bands, which is crude at 10²¹ per cm³. Phonon drag and polarons are left out, and whether the crystal can be so doped or so heated isn't calculated."], "caution": "Some of these results are doubtful; see the notes after them.", "values": {"net_doping_per_cm3": [1e+18, 1e+19, 1e+20, 1e+21], "seebeck_coefficient_microvolt_per_K": {"300 K": [-7, -7, -6, -3], "600 K": [-13, -13, -12, -9], "900 K": [-16, -16, -16, -15]}, "seebeck_coefficient_with_scattering_by_density_of_states_microvolt_per_K": {"300 K": [3, 3, 3, 7], "600 K": [5, 5, 6, 12], "900 K": [5, 5, 6, 13]}, "seebeck_coefficient_by_axis_microvolt_per_K": {"a": {"300 K": [-7, -7, -7, -3], "600 K": [-15, -14, -14, -9], "900 K": [-18, -18, -18, -16]}, "c": {"300 K": [-3, -3, -3, -2], "600 K": [-4, -4, -5, -7], "900 K": [-4, -4, -5, -12]}}, "conductivity_over_relaxation_time_1e18_per_ohm_m_s": {"300 K": [220, 220, 220, 230], "600 K": [210, 210, 220, 230], "900 K": [210, 210, 210, 230]}, "conductivity_over_relaxation_time_by_axis_1e18_per_ohm_m_s": {"a": {"300 K": [280, 280, 280, 300], "600 K": [270, 270, 270, 290], "900 K": [270, 270, 270, 290]}, "c": {"300 K": [99, 99, 100, 100], "600 K": [100, 100, 100, 100], "900 K": [100, 100, 100, 100]}}, "undoped_seebeck_coefficient_microvolt_per_K": {"300 K": -7, "600 K": -13, "900 K": -16}, "undoped_seebeck_coefficient_with_scattering_by_density_of_states_microvolt_per_K": {"300 K": 3, "600 K": 5, "900 K": 5}, "undoped_seebeck_coefficient_by_axis_microvolt_per_K": {"a": {"300 K": -7, "600 K": -15, "900 K": -18}, "c": {"300 K": -3, "600 K": -4, "900 K": -4}}, "undoped_conductivity_over_relaxation_time_1e18_per_ohm_m_s": {"300 K": 220, "600 K": 210, "900 K": 210}, "undoped_conductivity_over_relaxation_time_by_axis_1e18_per_ohm_m_s": {"a": {"300 K": 280, "600 K": 270, "900 K": 270}, "c": {"300 K": 99, "600 K": 100, "900 K": 100}}, "undoped_carriers_of_each_sign_per_cm3": {"300 K": 6.7e+20, "600 K": 7.2e+20, "900 K": 8.1e+20}, "fermi_level_above_the_conduction_band_bottom_eV": {"300 K": [0.29, 0.29, 0.3, 0.4], "600 K": [0.29, 0.29, 0.3, 0.39], "900 K": [0.28, 0.28, 0.29, 0.38]}, "conductivity_mass_in_electron_masses": {"300 K": [0.15, 0.15, 0.16, 0.23], "600 K": [0.17, 0.17, 0.18, 0.24], "900 K": [0.2, 0.2, 0.2, 0.26]}, "seebeck_mass_in_electron_masses": {"300 K": [0.65, 0.65, 0.66, 0.69], "600 K": [0.72, 0.72, 0.73, 0.76], "900 K": [0.79, 0.79, 0.79, 0.83]}, "highest_power_factor_over_relaxation_time_1e10_W_per_m_K2_s": {"300 K": null, "600 K": 3.6, "900 K": 5.5}, "doping_at_that_power_factor_per_cm3": {"300 K": null, "600 K": 1e+17, "900 K": 3e+20}, "seebeck_coefficient_at_that_power_factor_microvolt_per_K": {"300 K": null, "600 K": -13, "900 K": -16}, "overlap_of_these_bands_eV": 0.69}, "structure": {"origin_choice": 2, "cell": {"a": 3.578, "c": 9.511}, "sites": [["Zr", "2c", 0.25, 0.25, 0.2713], ["Cu", "2a", 0.75, 0.25, 0], ["Si", "2b", 0.75, 0.25, 0.5], ["P", "2c", 0.25, 0.25, 0.831]], "relaxed_in": "r²SCAN", "starting_structure": "a calculated one from the Materials Project"}, "ground_state": {"method": "r²SCAN", "program": "dft", "energy_above_hull_meV_per_atom": 18, "magnetic_order": "none"}, "notes_on_the_results": {"notes": ["The undoped crystal's own electrons and holes change the coefficient by 10 μV/K or more up to 10²¹ per cm³ at 300 K, up to 10²¹ at 600 K and up to 10²¹ at 900 K, and the second set's often at heavier doping and lower temperature too. Those values hang on the overlap, and on giving electrons and holes the same relaxation time. r²SCAN can close a real gap. HSE06 gives these bands no gap.", "The bands have an overlap of 0.69 eV, against an overlap of 0.72 eV without spin–orbit coupling. A narrow gap or an overlap can change much with the method, and these results with it.", "Within 0.3 eV of their bottom, the conduction bands have minima at a point near k = (0.33, 0.14, 0) (8 valleys) and at a point near k = (0.48, 0, 0.5) (4 valleys, 0.12 eV higher). Here k is in the reciprocal axes of the conventional cell. Valleys with a barrier of under 15 meV between them count as one. Where two bands cross, the interpolation can make the crossing look like a valley.", "The sums count the calculated bands' states within 1.2 eV of the band edges, with BoltzTraP2's limit on the Fermi function's argument (fd._FD_XMAX) set to 60. For the second set, our script finds the mean squared velocity at each energy in bins of 0.005 meV, on up to eight randomly shifted k-meshes.", "BoltzTraP2 interpolated the bands from 2,679 k-points that symmetry leaves distinct, and misses further points in and around the overlap by about 2 meV. The crystal's lattice planes lie up to 9.5 Å apart, so each k-point near a band edge was put on a line of 16 across the zone, at right angles to those planes. As a check, the sums were repeated with lines of half as many, and with a Fourier series that is smoother from one line to the next, and on a coarser mesh of the interpolated bands, each time with other random shifts. That changes the given tables of Seebeck coefficients and conductivities by 2% or less, with a coefficient's size taken as at least 86 μV/K and at most 500. Any that it changes by over 5%, or doesn't give, is null, as is an axis's coefficient wherever its conductivity is. So is any mass or power factor that rests on one, or itself changes by over 10%, or whose best doping isn't settled.", "If the real crystal has a gap, even HSE06 may leave it too narrow or closed, since the structure was relaxed without one, which can move the bonds that set it.", "The undoped values hang on the overlap, and the coefficient above all on the assumption that electrons and holes have the same relaxation time. At 300, 600 and 900 K the two sets disagree even in its sign, so the bands alone don't settle it.", "The highest power factor is sought among the dopings of 10¹⁷ to 10²¹ per cm³ that give the coefficient the carriers' own sign, and leave the Fermi level within 0.5 eV of the overlap. At 600 K it is still rising at one of those limits. At 600 and 900 K its coefficient is under 100 μV/K in size, so the carriers' own conduction of heat would leave a poor thermoelectric."]}, "run_times": {"this_property": ["r²SCAN+SOC single point with band energies, 4 runs (8 atoms, 384 k-points): from 12 s (bands at 45 k-points) to 36 s (bands at 208 k-points) on 16 vCPUs (AMD EPYC), summing to 1.7 min.", "r²SCAN+SOC single point with band energies, 8 runs (8 atoms, 384 k-points): from 2.7 min to 3.3 min (both of those: bands at 245 k-points) on 4 vCPUs (Intel Xeon), summing to 23 min.", "BoltzTraP2, band interpolation and Boltzmann transport, 4 runs (8 atoms, 7 bands): from 81 s to 2.2 min (both of those: 2,679 irreducible k-points) on 4 vCPUs (AMD EPYC), summing to 7.0 min.", "BoltzTraP2, band interpolation and search for valleys (8 atoms, 7 bands, 720 irreducible k-points): 21 s on 4 vCPUs (Intel Xeon).", "Together these used 2.5 vCPU-hours."]}}